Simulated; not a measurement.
{"formula": "CaHfF6", "space_group": "Fm-3m", "property": "large polarons", "method": {"name": "r²SCAN, by Fröhlich's model and Feynman's solution of it, from the band masses, the Born charges and the vibrations at Γ", "program": "dft", "known_error": "In our tests on six simple semiconductors and halides, the electrons' coupling lay within 20% of the value that follows from measurements in five (listed by Devreese, arXiv:cond-mat/0004497) and was half of it in CuCl (whose measured phonon we took from memory), and holes, edges of d or f bands and compounds of Pb, Bi or Po weren't tested."}, "notes": ["Spin–orbit coupling is left out. Where an edge is made of the levels of Hf, other than s levels, it can change that carrier's mass severalfold, and the other values change with the mass.", "Masses are in electron masses, at the polar phonons' energy from each band edge, and α is the Fröhlich coupling. The model leaves out short-range forces, which can trap a carrier whatever its α.", "The remaining notes are on the crystal's structure and ground state.", "The gap of a halide in r²SCAN is typically 25 to 35% too narrow, by our tests."], "caution": "Some of these results are doubtful; see the notes after them.", "values": {"electron_frohlich_coupling": 4.7, "electron_polaron_binding_meV": 254, "electron_polaron_mass_m_e": 2.3, "hole_frohlich_coupling": 15.0, "hole_polaron_binding_meV": null, "hole_polaron_mass_m_e": null, "mean_longitudinal_polar_phonon_meV": 50}, "structure": {"cell": {"a": 8.506}, "sites": [["Ca", "4a", 0, 0, 0], ["Hf", "4b", 0.5, 0.5, 0.5], ["F", "24e", 0.2646, 0, 0]], "relaxed_in": "r²SCAN", "starting_structure": "a calculated one, made by putting other elements into a structure from the Materials Project or the Crystallography Open Database and relaxing it with the learned potential PET-OMat"}, "ground_state": {"method": "r²SCAN", "program": "dft", "energy_above_hull_meV_per_atom": 26, "magnetic_order": "none"}, "notes_on_the_results": {"notes": ["ε∞ is 1.88 and ε₀ is 5.17, and 1/ε∞ − 1/ε₀, as a mean over directions, is 0.340. The longitudinal polar modes that screen most lie between 27 and 74 meV.", "Electrons, at Γ: the conductivity mass is 0.67, and α uses ⟨√m⟩² = 0.67. Summed over the polar modes, α is 4.70, and with a mean phonon of 50 meV the length √(ħ/2mω) is 10.6 Å. The polaron is bound by 254 meV, and its mass is 2.3.", "Holes, at Γ: the conductivity mass is 5.3, and α uses ⟨√m⟩² = 6.8, over 3 bands. Summed over the polar modes, α is 14.97, and with a mean phonon of 50 meV the length √(ħ/2mω) is 3.3 Å. The polaron is bound by 1340 meV, and its mass is 6700. With the band's anisotropy, the coupling is taken to add to the polaron's mass as α = 16.61 would in a round band. The bands' mixing, which is left out, would make the polaron heavier. By direction and band, the masses run from about 3.1 to 84 or more, so one mass stands for them only roughly. The polaron's binding and mass count as no value, since so strongly coupled a carrier may well trap itself and hop, which a large polaron's model doesn't describe.", "The lowest vibration at Γ, at 18 cm⁻¹, is too near zero to tell whether the crystal would distort.", "The remaining notes are on the crystal's structure and ground state.", "Another structure of this formula, one from our own calculations in space group P4_2/m, lies 20 meV per atom below the crystal."]}, "run_times": {"this_property": ["r²SCAN DFPT Γ-point phonons, permittivity and Born charges with their ground state (8 atoms, 4×4×4 k-mesh, further k-points of its own for the field's response): 48 s on 4 vCPUs (Intel Xeon).", "r²SCAN single point with band energies (8 atoms, 4×4×4 k-mesh, bands at 49 k-points): 6 s on 4 vCPUs (AMD EPYC).", "Together these used 3.6 vCPU-minutes."]}}